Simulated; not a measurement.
{"material": "amorphous MgZrO₃ on GaN", "family": "amorphous insulators on GaN and silicon carbide", "design": {"channel": "GaN", "host": "Mg", "guest": "Zr", "share": 0.5, "nitrogen": 0}, "what": "one cell of amorphous MgZrO₃", "formula": "Mg22Zr22O66", "method": "Quenched from the melt with the learned potential PET-MAD, which also gave the vibrations, and relaxed with its cell in r²SCAN (our DFT code). The gap with vibrations is from one snapshot, so its difference from the gap at rest is noisy. A gap is at Γ. It passes over one filled level for every 20 anions, and up to as many empty ones that are spread over fewer than ten atoms. The optical permittivity is from r²SCAN in VASP.", "check_against_measurements": {"summary": "Barriers for holes were compared with 18 photoemission values from three groups, mostly of simple oxides on GaN. A change of insulator within one group's values was 0.63 eV off, against 1.03 eV for predicting no change, but among the metal oxides alone it was hardly better than predicting no change. Barriers for electrons failed the same check (1.6 eV off, no better than no change), and oxynitrides, the interface's own dipole and the other properties are unchecked.", "properties": {"barrier for holes": {"bar": "missed, with an error in a change of 0.63 eV, where 0.5 was allowed and predicting no change gives 1.03", "least_change_taken_as_resolved": "0.65 eV"}}, "failed": {"barrier for electrons": "an error in a change of 1.63 eV, against a bar of 0.50 and 1.60 for predicting no change"}}, "known_limit": "Against 12 measured cases on GaN and SiC, ten of this method's conduction edges were within about 0.8 eV, as often high as low. MgO's was about 3 eV too low, and that of an oxide of Al and Ti 1.5 eV too high. So a change in the barrier for electrons between insulators was no better than predicting none.", "caveats": ["By our own rule, a cell is partly crystallised if its cations' strongest Bragg peak is over half a perfect crystal's. Glassy ones have 0.15 to 0.4 of it, and some lie between.", "The hybrid's gaps of these glasses can miss those of real films by about 2 eV either way. Silica's is 9.9 eV against a measured 8.9 (Afanas'ev and Stesmans, 2000), and MgO's barriers on GaN are 2.3 eV for holes and 0.1 for electrons, against a measured 1.2 and 2.8 (Supardan and colleagues, 2019)."], "quench_ps": 14.7, "partly_crystallised": false, "density_g_cm3": 4.334, "optical_permittivity_zz": 3.765, "gap_ev": {"r2scan": 4.404, "hse06": 5.459, "dielectric_dependent_pbe0": 6.359, "dielectric_dependent_pbe0_with_vibrations": 5.89}, "cations": {"Mg": {"anions_around": 4.727, "median_bond_angstrom": 2.017}, "Zr": {"anions_around": 6.227, "median_bond_angstrom": 2.123}}, "largest_force_left_ev_angstrom": 0.025, "structure_from_learned_potential": {"lattice_angstrom": [[11.141, 0.0, 0.0], [0.0, 11.141, 0.0], [0.0, 0.0, 11.141]], "sites_fractional": [["Mg", 0.5064, 0.1998, 0.4633], ["O", 0.4793, 0.7417, 0.2874], ["O", 0.3425, 0.5595, 0.2091], ["Mg", 0.3434, 0.2101, 0.687], ["O", 0.1494, 0.964, 0.7486], ["O", 0.9848, 0.6911, 0.172], ["O", 0.1881, 0.1878, 0.7785], ["Zr", 0.4487, 0.4093, 0.2674], ["O", 0.1404, 0.6515, 0.3564], ["O", 0.1385, 0.3462, 0.3619], ["O", 0.0153, 0.287, 0.6534], ["O", 0.1128, 0.9999, 0.2849], ["O", 0.4983, 0.3006, 0.612], ["O", 0.2943, 0.0659, 0.9889], ["Zr", 0.75, 0.3404, 0.2808], ["Mg", 0.9965, 0.3284, 0.4767], ["Zr", 0.9901, 0.5284, 0.9781], ["O", 0.5009, 0.0303, 0.5119], ["Mg", 0.8534, 0.7544, 0.8311], ["Zr", 0.4764, 0.9153, 0.3688], ["O", 0.6831, 0.1118, 0.6508], ["Mg", 0.6053, 0.6478, 0.3721], ["Mg", 0.1253, 0.0534, 0.8976], ["O", 0.9809, 0.7498, 0.6857], ["Zr", 0.9215, 0.8637, 0.5586], ["O", 0.2794, 0.3677, 0.9182], ["O", 0.752, 0.7043, 0.2871], ["O", 0.8521, 0.4921, 0.2578], ["O", 0.087, 0.9493, 0.0423], ["Zr", 0.621, 0.258, 0.7543], ["Zr", 0.1562, 0.3692, 0.7918], ["O", 0.4342, 0.8396, 0.9744], ["O", 0.2168, 0.1974, 0.1796], ["O", 0.7659, 0.8655, 0.6739], ["Mg", 0.8062, 0.1343, 0.5312], ["Mg", 0.7172, 0.4835, 0.8538], ["O", 0.0551, 0.1531, 0.4512], ["Zr", 0.681, 0.6799, 0.6205], ["O", 0.5662, 0.7592, 0.7358], ["O", 0.9612, 0.22, 0.1839], ["O", 0.1014, 0.4842, 0.1059], ["Zr", 0.4196, 0.7022, 0.1052], ["Mg", 0.1098, 0.7114, 0.7926], ["O", 0.2682, 0.387, 0.6472], ["O", 0.3506, 0.5308, 0.4526], ["Mg", 0.1747, 0.4964, 0.4464], ["Mg", 0.77, 0.8764, 0.3176], ["Zr", 0.5862, 0.9386, 0.6508], ["Zr", 0.9344, 0.6317, 0.3553], ["O", 0.3709, 0.2816, 0.3831], ["Mg", 0.316, 0.2401, 0.0368], ["O", 0.594, 0.2869, 0.3446], ["O", 0.5635, 0.6087, 0.0487], ["Zr", 0.7283, 0.6086, 0.1291], ["Mg", 0.682, 0.0583, 0.152], ["Mg", 0.0963, 0.333, 0.1915], ["O", 0.8116, 0.4969, 0.0045], ["Mg", 0.3258, 0.6774, 0.3598], ["O", 0.462, 0.1693, 0.812], ["O", 0.7342, 0.2367, 0.1329], ["O", 0.7805, 0.7454, 0.0314], ["O", 0.8329, 0.6776, 0.517], ["O", 0.5482, 0.0951, 0.0485], ["O", 0.0079, 0.7093, 0.9351], ["O", 0.6002, 0.813, 0.4997], ["O", 0.7454, 0.1937, 0.8864], ["O", 0.351, 0.0277, 0.2921], ["O", 0.9993, 0.5083, 0.4932], ["O", 0.3359, 0.6286, 0.959], ["O", 0.9544, 0.8139, 0.3809], ["O", 0.8775, 0.9072, 0.9063], ["O", 0.6116, 0.4981, 0.2622], ["Zr", 0.408, 0.7291, 0.818], ["O", 0.2622, 0.7407, 0.7135], ["Zr", 0.2647, 0.904, 0.6206], ["Zr", 0.4694, 0.0167, 0.914], ["Zr", 0.2346, 0.9816, 0.1439], ["O", 0.3099, 0.8307, 0.4542], ["O", 0.618, 0.9589, 0.2755], ["Zr", 0.9509, 0.0847, 0.3024], ["Zr", 0.9387, 0.8376, 0.0686], ["O", 0.585, 0.5585, 0.5301], ["O", 0.413, 0.9274, 0.7333], ["O", 0.9931, 0.3525, 0.9184], ["O", 0.785, 0.611, 0.7564], ["O", 0.8325, 0.0027, 0.4249], ["O", 0.7603, 0.3686, 0.7195], ["O", 0.9135, 0.0434, 0.6454], ["Mg", 0.8993, 0.283, 0.7854], ["Mg", 0.597, 0.2634, 0.0245], ["O", 0.6289, 0.9779, 0.8332], ["O", 0.2592, 0.7988, 0.1773], ["Zr", 0.4299, 0.4715, 0.6023], ["O", 0.2645, 0.1028, 0.5595], ["Mg", 0.9384, 0.5768, 0.648], ["O", 0.4449, 0.5526, 0.7607], ["Mg", 0.1344, 0.8415, 0.377], ["Mg", 0.8891, 0.2217, 0.018], ["Zr", 0.0874, 0.1099, 0.6384], ["Mg", 0.1609, 0.6337, 0.1783], ["O", 0.9595, 0.1274, 0.8698], ["O", 0.4507, 0.3388, 0.106], ["O", 0.0963, 0.9233, 0.5343], ["O", 0.5794, 0.3809, 0.8916], ["Mg", 0.4267, 0.4693, 0.9351], ["O", 0.8518, 0.9733, 0.1788], ["O", 0.8448, 0.2551, 0.4097], ["Zr", 0.2293, 0.1732, 0.3662], ["Zr", 0.8107, 0.0312, 0.8061], ["O", 0.0631, 0.5341, 0.7893]]}, "structure_after_r2scan": {"lattice_angstrom": [[11.218, 0.179, 0.058], [0.179, 11.09, 0.172], [0.058, 0.172, 11.084]], "sites_fractional": [["Mg", 0.501, 0.2058, 0.4632], ["O", 0.4817, 0.7422, 0.2893], ["O", 0.3466, 0.5681, 0.2002], ["Mg", 0.3558, 0.1577, 0.6944], ["O", 0.1537, 0.961, 0.7495], ["O", 0.9897, 0.7085, 0.1914], ["O", 0.1972, 0.1904, 0.7662], ["Zr", 0.4429, 0.4125, 0.2709], ["O", 0.146, 0.6489, 0.358], ["O", 0.1347, 0.3474, 0.3692], ["O", 0.0168, 0.2927, 0.6511], ["O", 0.1147, 0.9897, 0.2874], ["O", 0.4846, 0.2915, 0.6201], ["O", 0.295, 0.0743, 0.9922], ["Zr", 0.7476, 0.345, 0.2851], ["Mg", 0.9875, 0.3343, 0.477], ["Zr", 0.9887, 0.53, 0.972], ["O", 0.5059, 0.0364, 0.5034], ["Mg", 0.825, 0.7556, 0.827], ["Zr", 0.4824, 0.916, 0.3662], ["O", 0.6816, 0.1151, 0.6523], ["Mg", 0.6088, 0.64, 0.3598], ["Mg", 0.1369, 0.0591, 0.8927], ["O", 0.9712, 0.7519, 0.7043], ["Zr", 0.919, 0.8608, 0.5649], ["O", 0.2642, 0.3706, 0.9084], ["O", 0.7566, 0.7037, 0.2823], ["O", 0.8587, 0.4917, 0.2695], ["O", 0.0907, 0.9607, 0.0389], ["Zr", 0.6202, 0.2547, 0.7646], ["Zr", 0.1512, 0.3713, 0.7741], ["O", 0.4199, 0.8387, 0.9634], ["O", 0.1919, 0.1958, 0.1816], ["O", 0.7627, 0.8663, 0.6796], ["Mg", 0.7987, 0.1376, 0.5237], ["Mg", 0.7149, 0.4765, 0.8638], ["O", 0.0418, 0.1502, 0.4464], ["Zr", 0.6709, 0.6753, 0.6168], ["O", 0.5597, 0.7671, 0.7337], ["O", 0.9344, 0.2369, 0.199], ["O", 0.0899, 0.4853, 0.1086], ["Zr", 0.4319, 0.7073, 0.107], ["Mg", 0.1139, 0.719, 0.7969], ["O", 0.2496, 0.4362, 0.6293], ["O", 0.3658, 0.5164, 0.4288], ["Mg", 0.1799, 0.4919, 0.459], ["Mg", 0.7788, 0.8742, 0.3137], ["Zr", 0.5863, 0.9448, 0.6495], ["Zr", 0.9387, 0.6317, 0.3613], ["O", 0.3642, 0.2739, 0.3738], ["Mg", 0.2924, 0.2484, 0.0408], ["O", 0.5863, 0.309, 0.3568], ["O", 0.6032, 0.672, 0.0527], ["Zr", 0.7475, 0.6041, 0.1294], ["Mg", 0.6937, 0.0515, 0.146], ["Mg", 0.0763, 0.3387, 0.2037], ["O", 0.8083, 0.4556, 0.0212], ["Mg", 0.3259, 0.6769, 0.3519], ["O", 0.4621, 0.1814, 0.8336], ["O", 0.7142, 0.2333, 0.1446], ["O", 0.8562, 0.6779, 0.9945], ["O", 0.829, 0.679, 0.5246], ["O", 0.5499, 0.0822, 0.0549], ["O", 0.0854, 0.7052, 0.9707], ["O", 0.6014, 0.8176, 0.5021], ["O", 0.7616, 0.1866, 0.8884], ["O", 0.3518, 0.0274, 0.287], ["O", 0.001, 0.5141, 0.5008], ["O", 0.3778, 0.61, 0.9652], ["O", 0.9497, 0.8159, 0.3904], ["O", 0.8658, 0.8982, 0.9142], ["O", 0.6152, 0.5001, 0.2397], ["Zr", 0.4129, 0.716, 0.8208], ["O", 0.2701, 0.7419, 0.7192], ["Zr", 0.2661, 0.904, 0.6151], ["Zr", 0.4708, 0.0159, 0.9198], ["Zr", 0.2374, 0.9829, 0.1466], ["O", 0.3129, 0.8269, 0.4537], ["O", 0.623, 0.9512, 0.27], ["Zr", 0.9527, 0.0765, 0.293], ["Zr", 0.9684, 0.8318, 0.0561], ["O", 0.5832, 0.5583, 0.5224], ["O", 0.4101, 0.967, 0.7212], ["O", 0.9909, 0.3491, 0.914], ["O", 0.773, 0.6065, 0.7588], ["O", 0.8265, 0.0151, 0.4087], ["O", 0.7519, 0.3659, 0.7266], ["O", 0.9059, 0.0376, 0.6308], ["Mg", 0.8993, 0.2794, 0.7847], ["Mg", 0.5724, 0.2569, 0.0445], ["O", 0.6281, 0.982, 0.8335], ["O", 0.2681, 0.8011, 0.1727], ["Zr", 0.4286, 0.4659, 0.595], ["O", 0.2553, 0.0962, 0.5523], ["Mg", 0.9336, 0.5812, 0.6543], ["O", 0.4564, 0.5435, 0.7511], ["Mg", 0.1313, 0.8332, 0.382], ["Mg", 0.8558, 0.2733, 0.0329], ["Zr", 0.0769, 0.1068, 0.643], ["Mg", 0.1616, 0.6387, 0.1617], ["O", 0.9765, 0.1146, 0.8218], ["O", 0.4276, 0.3382, 0.1082], ["O", 0.0957, 0.9094, 0.541], ["O", 0.581, 0.3743, 0.9063], ["Mg", 0.4177, 0.4456, 0.9242], ["O", 0.8615, 0.965, 0.1715], ["O", 0.8264, 0.2828, 0.433], ["Zr", 0.2214, 0.1715, 0.3682], ["Zr", 0.8151, 0.0287, 0.8014], ["O", 0.055, 0.5412, 0.7921]]}, "run_times": ["r²SCAN and HSE06 on the channel's crystal in our DFT code (4 atoms): 11 s on 16 vCPUs (Intel Xeon).", "melt, quench and vibrations of the glass with PET-MAD, 6 runs (110 atoms): 1,913 to 2,056 s each on 4 vCPUs (AMD EPYC).", "r²SCAN relaxation of the glass in our DFT code, 6 runs (110 atoms): 125 to 583 s each on 16 vCPUs (AMD EPYC).", "levels of the glass in our DFT code, once with HSE06 and twice with dielectric-dependent PBE0, 6 runs (110 atoms): 225 to 669 s each on 16 vCPUs (AMD EPYC).", "melt and quench of the insulator on the channel with PET-MAD, 10 runs (292 atoms): 703 to 1,787 s each on 16 vCPUs (AMD EPYC, Intel Xeon).", "r²SCAN relaxation of the stack in our DFT code, 10 runs (382 atoms): 363 to 659 s each on 16 vCPUs (AMD EPYC, Intel Xeon)."]}